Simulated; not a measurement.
{"formula": "Sc3RuPt2", "space_group": "P4/mmm", "property": "relaxed structure and formation energy", "method": {"name": "r²SCAN", "program": "our DFT code", "known_error": "On alloys and other crystals with few anions or none in our tests, it missed measured formation enthalpies by 0.05 eV per atom and volumes by 1.5% on average. Its competing phases and elements may have used one too. Put on one zero, their energies agreed within 0.13 meV per atom in nine of ten, but about one magnetic run in fifty ended in another state."}, "notes": ["A learned potential took the relaxation's first steps, and DFT finished it. No distortion of lower symmetry was looked for, except any that an order of spins or orbitals brings, so the crystal may be unstable against one.", "The values with spin–orbit coupling rest on a further run, with no atom moved. All the others leave it out. In our tests on six compounds, our DFT code and VASP differed by 0.01 eV per atom on average in the coupling's effect on the formation energy.", "The hull is built from a list of measured and predicted phases of these elements, in the same method. Most of those were relaxed by a learned potential and then loosely by DFT, which in a few left the potential's cell as it was.", "In our tests the cohesive energies of 22 transition metals missed by 0.4 eV per atom on average, and a compound carries its elements' errors in proportion.", "The states at the Fermi level are averaged over about 0.1 eV.", "A label such as Sc1 counts that element's sites, in the structure's order.", "The formation energy is relative to hcp Sc (ferromagnetic in r²SCAN, unlike the real metal; the moments lower that metal by about 40 meV per Sc atom), hcp Ru and fcc Pt.", "Our list of phases has no other structure of this formula, so none was compared."], "values": {"formation_energy_eV_per_atom": -1.127, "energy_above_hull_meV_per_atom": 7, "cohesive_energy_eV_per_atom": 6.08, "band_gap_eV": 0.0, "states_at_fermi_level_per_eV_per_atom": 0.33, "unenhanced_sommerfeld_coefficient_mJ_per_K2_per_mol_of_atoms": 0.78, "density_g_per_cm3": 10.12, "volume_Å3_per_atom": 17.12, "magnetic_order": "none", "formation_energy_with_spin_orbit_eV_per_atom": -1.11, "band_gap_with_spin_orbit_eV": 0.0, "states_at_fermi_level_with_spin_orbit_per_eV_per_atom": 0.34, "dimensions_of_bonding": 3, "is_polar": false, "nearest_neighbours_Å": {"Sc–Ru": 2.78, "Sc–Pt": 2.81}, "neighbours": {"Sc1": "8 Pt at 2.81 Å and 6 Sc (2 at 3.20 and 4 at 3.30 Å)", "Sc2": "4 Ru at 2.78 Å, 4 Pt at 2.86 Å and 6 Sc (1 at 3.02, 1 at 3.20 and 4 at 3.30 Å)", "Ru": "8 Sc at 2.78 Å and 2 Pt at 3.15 Å", "Pt": "8 Sc (4 at 2.81 and 4 at 2.86 Å), 5 Pt (1 at 3.11 and 4 at 3.30 Å) and 1 Ru at 3.15 Å"}, "shortest_distances_of_other_pairs_Å": {"Ru–Ru": 3.3}, "lowest_mixture_of_other_formulas": [{"formula": "Sc2RuPt", "space_group": "P4/mmm", "share_of_atoms": 0.667, "formation_energy_eV_per_atom": -1.041, "structure_is_from": "Alexandria"}, {"formula": "ScPt", "space_group": "Cmcm", "share_of_atoms": 0.333, "formation_energy_eV_per_atom": -1.32, "structure_is_from": "OQMD"}], "energy_above_that_mixture_meV_per_atom": 7}, "structure": {"cell": {"a": 3.303, "c": 9.421}, "sites": [["Sc", "1a", 0, 0, 0], ["Sc", "2g", 0, 0, 0.3397], ["Ru", "1d", 0.5, 0.5, 0.5], ["Pt", "2h", 0.5, 0.5, 0.1653]], "relaxed_in": "r²SCAN", "before_relaxation": {"source": "a calculated one from the Alexandria database", "space_group": "P4/mmm", "cell": {"a": 3.302, "c": 9.567}, "sites": [["Sc", "1a", 0, 0, 0], ["Sc", "2g", 0, 0, 0.3404], ["Ru", "1d", 0.5, 0.5, 0.5], ["Pt", "2h", 0.5, 0.5, 0.1661]]}}, "notes_on_the_results": {"notes": ["The ScPt in the mixture lies 15 meV per atom below a measured form, which is in space group Pm-3m (COD 1523662).", "The relaxed crystal is itself among the listed phases, one from Alexandria.", "No lower state came from starting with parallel spins."]}, "run_times": {"relaxation_and_ground_state": ["The learned potential PET-MAD, first guess at the structure, which DFT may not use (6 atoms): 13 s on 4 vCPUs (Intel Xeon).", "Our DFT code, r²SCAN single point, 5 runs (6 atoms): from 8 s (324 k-points, light settings) to 13 s (864 k-points) on 4 vCPUs (AMD EPYC), summing to 52 s.", "Our DFT code, r²SCAN relaxation (6 atoms, 384 k-points, 4 steps): 14 s on 4 vCPUs (AMD EPYC).", "Our DFT code, r²SCAN single point with band energies (6 atoms, 432 k-points, bands at 205 k-points): 19 s on 4 vCPUs (AMD EPYC).", "Our DFT code, r²SCAN single point with density of states (6 atoms, 243 k-points, 1,944-point k-mesh for the density of states): 10 s on 4 vCPUs (AMD EPYC).", "Our DFT code, r²SCAN+SOC single point with density of states (6 atoms, 243 k-points, 1,944-point k-mesh for the density of states): 15 s on 16 vCPUs (AMD EPYC).", "Together these used 11 vCPU-minutes."]}}